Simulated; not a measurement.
{"what": "Modifying a surface, as before an etch: added O, on bare ZrN(100)", "coverage": "1 O atom in the cell, which is 1.2 per nm², or 1/8 for each (1×1) cell of the unreconstructed face", "series": "The coverage changes, through 1, 2, 4, 6, 8, 12, 16 and 24 in the cell.", "method": "Plane-wave PAW DFT in our DFT code, with a smooth cutoff centred on 570 eV, a shifted 4×4 mesh, a dipole correction, and Gaussian smearing of 0.2 eV, extrapolated to zero. Slabs and gases were relaxed in r²SCAN+rVV10. RPBE and rev-vdW-DF2 are single points on the r²SCAN+rVV10 structures and lattice, and of those only rev-vdW-DF2 has dispersion. The cell keeps the untreated lattice, so a modified layer can be strained. Energies have no zero-point, thermal or spin–orbit terms, and none is a barrier. Each slab's energy had a search for lower electronic states, spin-polarised ones included. Each gas is the lowest of a few shapes, in each functional's own lowest spin, which needn't be the measured ground state.", "starting_surface": "Zr₃₂N₃₂, over 83.8 Å². The slab was cut from the bulk crystal, with 4 atomic layers. The lowest 2 are held at the bulk's places.", "search": "Basin hopping with short anneals, on the learned potentials PET-MAD-XS and PET-MAD-S (1.6), which have no spin, tried 5,415 structures, with the added atoms on the surface, in its bonds and beneath it. The lowest structures on like materials and with other added elements were also tried here, first on a learned potential. The surface's own atoms could move, but none was added or lost. A structure didn't count if a molecule had come off, if two like added atoms had bonded, if one lay among the held atoms, or if it stood over 6 Å above the starting top. DFT calculated 2 of them and relaxed 2, with PET-MAD-S choosing the optimiser's steps. DFT ranked them without spin, apart from the few that had a search for lower states. The lowest in this cell needn't be the real surface's form, nor one that it can reach.", "known_errors": "This surface's values haven't been checked against measurements. On elemental metals, r²SCAN+rVV10 overbound 14 measured adatoms by a mean 12% of their bonds (0.41 eV), and RPBE erred by 5%. Against nine measured enthalpies of reactions among main-group gases, the bare electronic energies were off by a mean 2% (0.16 eV) in r²SCAN+rVV10, 8% in RPBE, 5% in rev-vdW-DF2 and 2% in HSE06. Against four of tungsten's fluorides, which also lack spin–orbit coupling, r²SCAN+rVV10 overbound by a mean 7% (0.9 eV). Removal energies haven't been checked against measurements, and aren't etch rates. They can jump by several eV between coverages, with how well the hole heals. Of about 1,600 whose remaining atoms another calculation also reached, a fifth were over 10% lower with the rest in its lowest known form. RPBE's removal energies can be far below the others'. In one test each on Si, TiN and HfO₂, relaxing the slabs in RPBE at its own volume raised them by 1, 5 and 19% (up to 0.65 eV), which closed under a fifth of that difference. A second search, twice as hard and from another seed, ended over 0.05 eV a cell above or below the first in 3 of 78 plain overlayers, and in 33 of 76 rebuilt layers. Those 33 differed by a median 3% of the mean reaction energy (0.04 eV), and four by over 10%. On the same structures and one k-point, VASP differed from our DFT code by a mean 0.7% in both 173 reaction energies (0.01 eV) and 100 removal energies (0.03 eV). Lower structures can still have been missed. A rebuilt layer's shift of levels depends on the structure that its search ended in, which all the methods share. In 76 such layers a second search moved it by a mean 22% (0.24 eV) in r²SCAN+rVV10, and by up to 2 eV, with a change of sign. It moved 78 plain overlayers' shifts by a mean 4%, and seven of those by 0.05 to 0.5 eV.", "lowest_structure_in_r²SCAN+rVV10": "Back bonds broken in the cell: 1. Added atoms that lie beneath a neighbour: 0.", "reaction_energies_eV (negative is downhill)": [{"reaction": "1/2 O₂(g) → O(surface)", "mean_from_the_starting_surface": {"r²SCAN+rVV10": -3.63, "RPBE": -3.22, "rev-vdW-DF2": -3.33}, "methods_on_its_sign": "they agree"}, {"reaction": "O(g) → O(surface)", "mean_from_the_starting_surface": {"r²SCAN+rVV10": -6.47, "RPBE": -6.11, "rev-vdW-DF2": -6.41}, "methods_on_its_sign": "they agree"}, {"reaction": "H₂O(g) → O(surface) + H₂(g)", "mean_from_the_starting_surface": {"r²SCAN+rVV10": -1.15, "RPBE": -0.86, "rev-vdW-DF2": -0.91}, "methods_on_its_sign": "they agree"}], "taking_off_an_atom": {"about": "The energy to take one atom of the surface into the gas, alone or with ligands from within 5 Å. PET-MAD-S ranked up to 12 unlike atoms that have enough within that reach, mostly with only their own and the nearest others, and DFT relaxed what the easiest of those left behind. That had no further search, so each value is an upper bound on its reaction's energy in this cell. A lone atom was taken from a modified site. Bonds and moves are net changes, since a like atom can drop into the hole. Only these products were tried.", "from_this_surface": [{"leaves_as": "ZrO(g)", "its_unpaired_electrons_in_r²SCAN+rVV10": 2, "energy_eV": {"r²SCAN+rVV10": 7.31, "RPBE": 6.22, "rev-vdW-DF2": 7.28}, "methods_on_the_sign": "they agree", "bonds_cut": {"Zr–N": 4}, "its_ligands": "It had 1 of its 1 ligand already.", "atoms_tried": 2, "largest_move_of_the_rest_Å": 0.12}, {"leaves_as": "NO(g)", "its_unpaired_electrons_in_r²SCAN+rVV10": 1, "energy_eV": {"r²SCAN+rVV10": 8.28, "RPBE": 6.99, "rev-vdW-DF2": 7.76}, "methods_on_the_sign": "they agree", "bonds_cut": {"Zr–N": 5, "Zr–O": 1}, "net_bonds_gained_by_the_rest": {"Zr–N": 1}, "its_ligands": "It had none of its 1 ligand, and took 1 from other atoms.", "atoms_tried": 1, "largest_move_of_the_rest_Å": 0.56}], "from_the_starting_surface": [{"leaves_as": "Zr(g)", "its_unpaired_electrons_in_r²SCAN+rVV10": 4, "energy_eV": {"r²SCAN+rVV10": 8.88, "RPBE": 8.31, "rev-vdW-DF2": 9.48}, "methods_on_the_sign": "they agree", "bonds_cut": {"Zr–N": 5}, "atoms_tried": 1, "largest_move_of_the_rest_Å": 0.18}]}, "the_modified_layer": {"about": "All in r²SCAN+rVV10, as means over each group. For the surface's own atoms, two numbers are the values before and after the modification. Bonds are judged by distance. A back bond joins two of the starting surface's atoms, other than H and terminal groups, and counts as broken once it's 25% longer or another atom has gone into it. ICOHP (more negative for a stronger covalent bond, and not a bond energy) and the bond order ICOBI come from our DFT code's own, still provisional projection, and compare only between bonds of the same elements. Bader's charges are left out where their basins are in doubt. Löwdin's depend on the projection, and show only trends.", "added_atoms": [{"atoms": "1 O, bonded to 1 Zr", "height_over_those_Å": 1.78, "Bader_charge_e": -1.13, "Löwdin_charge_e": -0.62, "O–Zr": {"length_Å": 1.781, "ICOHP_eV": -11.36, "ICOBI": 1.92}}], "lowest_and_highest_added_atom_over_the_starting_top_Å": [2.21, 2.21], "mean_distance_to_the_nearest_like_added_atom_Å": {"O": 9.15}, "the_surface's_atoms": [{"atoms": "1 Zr, bonded to 1 O of the added atoms", "rise_Å": 0.58, "Bader_charge_e": [1.99, 2.25], "change_of_Löwdin_charge_e": 0.19, "back_bonds_an_atom": {"before": 5.0, "kept": 4.0, "broken": 1.0}, "kept_back_bonds": {"to": "N", "length_Å": [2.293, 2.368], "ICOHP_eV": [-3.58, -2.91], "ICOBI": [0.554, 0.434]}}], "broken_back_bonds_in_the_cell": 1}, "levels_eV": {"work_function_before_and_after": {"r²SCAN+rVV10": [2.29, 3.64], "RPBE": [2.13, 3.51], "rev-vdW-DF2": [2.72, 3.99]}, "its_change": {"r²SCAN+rVV10": 1.35, "RPBE": 1.38, "rev-vdW-DF2": 1.27}}, "other_structures": {"others_that_r²SCAN+rVV10_relaxed_to_within_0.01_to_0.2_eV_a_cell": 1, "some_with_other_sites_or_bonds (which needn't be the next lowest)": [{"r²SCAN+rVV10_energy_above_this_one_eV_a_cell": 0.06, "added_atoms": "1 O bonded to 2 Zr. Broken bonds of the surface's own: 0."}]}, "structure": {"about": "Relaxed in r²SCAN+rVV10, in Cartesian Å, and without its 32 deepest atoms.", "cell": [[9.154, 0.0, 0.0], [0.0, 9.154, 0.0], [0.0, 0.0, 26.0]], "added": ["O 2.29 6.87 11.13"], "others": ["Zr 2.29 6.87 9.35", "N 6.87 4.59 8.92", "N 0.01 2.29 8.92", "N 4.56 2.29 8.92", "N 6.87 9.14 8.92", "N 2.29 4.55 8.84", "N 9.13 6.87 8.84", "N 4.60 6.87 8.84", "N 2.29 0.02 8.84", "Zr 6.87 6.87 8.78", "Zr 2.29 2.29 8.78", "Zr 9.14 4.57 8.77", "Zr 9.14 0.01 8.77", "Zr 4.59 4.57 8.77", "Zr 4.59 0.01 8.77", "Zr 6.87 2.29 8.77", "N 6.87 6.87 6.64", "N 2.29 2.29 6.64", "N 0.00 4.58 6.61", "N 0.00 9.15 6.61", "N 4.57 4.58 6.61", "N 4.57 9.15 6.61", "N 6.87 2.29 6.60", "N 2.29 6.87 6.59", "Zr 6.87 4.58 6.57", "Zr 0.00 2.29 6.57", "Zr 4.57 2.29 6.57", "Zr 6.87 9.15 6.57", "Zr 0.05 6.87 6.57", "Zr 2.29 4.62 6.57", "Zr 4.53 6.87 6.57", "Zr 2.29 9.11 6.57"]}, "run_times": ["r²SCAN+rVV10 relaxation of the starting surface in our DFT code, with other functionals' single points (64 atoms): 1,320 s on 16 vCPUs (AMD EPYC).", "r²SCAN+rVV10 relaxations of a gas in our DFT code, with other functionals' single points, 7 runs (1 to 3 atoms): 29 to 964 s each on 8 vCPUs (AMD EPYC, Intel Xeon).", "relaxations with the treatment undone, on the learned potential PET-MAD-S (1.6): 32 s on 32 vCPUs (AMD EPYC 9755).", "r²SCAN+rVV10 relaxations of the surfaces that products leave behind, in our DFT code, with other functionals' single points, 2 runs (63 atoms): 654 to 1,259 s each on 32 vCPUs (AMD EPYC, Intel Xeon).", "basin hopping on the learned potentials PET-MAD-XS and PET-MAD-S (1.6), 2 runs (65 atoms): 531 to 767 s each on 16 vCPUs (AMD EPYC, Intel Xeon).", "r²SCAN+rVV10 relaxations of a coverage's candidates in our DFT code, with other functionals' single points (65 atoms): 989 s on 32 vCPUs (AMD EPYC).", "relaxations with a learned potential, and not DFT, 2 runs (65 atoms): 1 s each on one shared H100.", "a look for atoms to remove, on the learned potential PET-MAD-S (1.6): 19 s on 32 vCPUs (AMD EPYC 9755)."]}